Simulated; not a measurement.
{"formula": "CuSc2InS4", "space_group": "Cmcm", "property": "spin–orbit splittings at the band edges", "method": {"name": "r²SCAN with spin–orbit coupling", "program": "dft", "known_error": "In our tests on 11 semiconductors with no atom heavier than tellurium, r²SCAN's split-off energies were typically 5% under the measured ones (in Carrier and Wei, arXiv:cond-mat/0403409), while its gaps are usually too narrow, and its spin splittings have had only one test against measurement (Sakano et al., arXiv:1205.3005)."}, "notes": ["The bands, and so the gap, were made self-consistent with spin–orbit coupling, with no atom moved.", "The crystal has an inversion, which with time reversal keeps every level twofold, so no band's spins are split.", "Coordinates of k are in the reciprocal axes of the conventional cell.", "The remaining notes are on the crystal's structure and ground state.", "r²SCAN puts Cu's and Ag's filled d levels too high, so such a compound's gap is typically 0.6 to 1.1 eV too narrow, and can close."], "values": {"r²SCAN_gap_without_the_coupling_eV": 0.28, "r²SCAN_gap_with_the_coupling_eV": 0.28, "valence_top_at": "Γ", "conduction_bottom_at": "zone-boundary point k = (0, 1, 0)", "valence_spin_splitting_meV": 0, "valence_spin_splitting_coefficient_α_eV_Å": 0, "conduction_spin_splitting_meV": 0, "conduction_spin_splitting_coefficient_α_eV_Å": 0}, "structure": {"cell": {"a": 3.753, "b": 12.985, "c": 13.232}, "sites": [["Cu", "4c", 0, 0.1678, 0.25], ["Sc", "8f", 0, 0.3671, 0.5633], ["In", "4c", 0, 0.8912, 0.25], ["S", "4a", 0, 0, 0], ["S", "4c", 0, 0.5671, 0.25], ["S", "8f", 0, 0.2609, 0.105]], "relaxed_in": "r²SCAN", "starting_structure": "a calculated one from the Alexandria database"}, "ground_state": {"method": "r²SCAN", "program": "dft", "energy_above_hull_meV_per_atom": 77, "magnetic_order": "none"}, "notes_on_the_results": {"notes": ["Without the coupling, neither edge is a threefold level that lies clear of the other bands, so no split-off energy is given."]}, "run_times": {"this_property": ["r²SCAN+SOC single point with band energies (16 atoms, 48 k-points, with a search for the band edges over many further k-points): 19 s on 16 vCPUs (AMD EPYC)."]}}